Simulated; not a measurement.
{"formula": "LiMnF4·H2O", "space_group": "Pnma", "property": "infrared spectrum", "method": {"name": "r²SCAN+U (U = 1.7 eV on Mn), from the harmonic vibrations at Γ and the Born charges, with those charges from Berry phases, and with the electronic permittivity in HSE06", "program": "dft", "known_error": "In our tests of r²SCAN on 200 measured infrared and Raman lines of 41 crystals, half of the frequencies were within 1.6% and nine in ten within 7%, soft ones worst, but no intensity was compared with a measurement; none of those tests was on a magnet."}, "notes": ["In our tests HSE06's electronic permittivity was 5% below the measured one in MnO, and 7 to 25% below PBEsol+U's in four oxides.", "By symmetry, the optical modes are 13Ag + 11B1g + 13B2g + 11B3g, seen in Raman spectra alone; 15B1u + 13B2u + 15B3u, seen in infrared spectra alone; and 14Au, seen in neither.", "Only a few kinds of bond are examined in naming a mode's motion, so it may also stretch others.", "The lines are at their harmonic, transverse frequencies. Stability away from Γ wasn't calculated. Intensities are areas, averaged over directions and for a mole of the formula as it's written. A relative one has the largest as 100, and is null where symmetry forbids the line. Brackets give the direction of the field that is absorbed. Only the main shares of the kinetic energy are given.", "Harmonic stretches of bonds to H lie several per cent above the real ones.", "The remaining notes are on the crystal's structure and ground state.", "In our tests on five chlorides and bromides, the gap in r²SCAN with a U was up to 1.5 eV too narrow. We have tested no fluoride, whose gap may be several eV too narrow.", "r²SCAN+U can choose the wrong magnetic order, or give one to a crystal that really has none."], "caution": "The crystal's structure or ground state is in some doubt; see the notes after the results.", "values": {"infrared_active_lines": 43, "strongest_line_cm-1": 3721, "its_intensity_km_per_mol": 943, "total_intensity_km_per_mol": 3965, "highest_polar_longitudinal_frequency_cm-1": 3752, "lines": [{"frequency_cm-1": 60, "symmetry": "B2u (∥ b)", "relative_intensity": 0, "raman_active": false, "kinetic_energy": "F 53%, Mn 46%"}, {"frequency_cm-1": 67, "symmetry": "Au", "relative_intensity": null, "raman_active": false, "kinetic_energy": "F 57%, Mn 42%"}, {"frequency_cm-1": 79, "symmetry": "B1g", "relative_intensity": null, "raman_active": true, "kinetic_energy": "F 98%"}, {"frequency_cm-1": 87, "symmetry": "Ag", "relative_intensity": null, "raman_active": true, "kinetic_energy": "F 96%"}, {"frequency_cm-1": 107, "symmetry": "Ag", "relative_intensity": null, "raman_active": true, "kinetic_energy": "O 44%, F 40%"}, {"frequency_cm-1": 120, "symmetry": "B2g", "relative_intensity": null, "raman_active": true, "kinetic_energy": "F 56%, O 30%"}, {"frequency_cm-1": 122, "symmetry": "B3u (∥ a)", "relative_intensity": 0, "raman_active": false, "kinetic_energy": "F 50%, O 25%, Mn 22%"}, {"frequency_cm-1": 127, "symmetry": "B1g", "relative_intensity": null, "raman_active": true, "kinetic_energy": "F 96%"}, {"frequency_cm-1": 132, "symmetry": "Au", "relative_intensity": null, "raman_active": false, "kinetic_energy": "F 50%, Mn 31%, O 15%"}, {"frequency_cm-1": 135, "symmetry": "B3g", "relative_intensity": null, "raman_active": true, "kinetic_energy": "F 83%"}, {"frequency_cm-1": 139, "symmetry": "B1u (∥ c)", "relative_intensity": 0, "raman_active": false, "kinetic_energy": "F 38%, O 37%, Mn 20%"}, {"frequency_cm-1": 140, "symmetry": "B2g", "relative_intensity": null, "raman_active": true, "kinetic_energy": "F 69%, O 28%"}, {"frequency_cm-1": 144, "symmetry": "B3u (∥ a)", "relative_intensity": 0, "raman_active": false, "kinetic_energy": "F 57%, Mn 24%"}, {"frequency_cm-1": 152, "symmetry": "B3g", "relative_intensity": null, "raman_active": true, "kinetic_energy": "F 99%"}, {"frequency_cm-1": 156, "symmetry": "B2u (∥ b)", "relative_intensity": 0, "raman_active": false, "kinetic_energy": "F 92%"}, {"frequency_cm-1": 157, "symmetry": "Ag", "relative_intensity": null, "raman_active": true, "kinetic_energy": "F 92%"}, {"frequency_cm-1": 158, "symmetry": "B1u (∥ c)", "relative_intensity": 0, "raman_active": false, "kinetic_energy": "F 48%, O 31%"}, {"frequency_cm-1": 163, "symmetry": "B3u (∥ a)", "relative_intensity": 0, "raman_active": false, "kinetic_energy": "F 39%, O 30%, Mn 18%"}, {"frequency_cm-1": 165, "symmetry": "Au", "relative_intensity": null, "raman_active": false, "kinetic_energy": "F 35%, O 31%, Mn 18%"}, {"frequency_cm-1": 170, "symmetry": "B1g", "relative_intensity": null, "raman_active": true, "kinetic_energy": "F 84%"}, {"frequency_cm-1": 172, "symmetry": "Au", "relative_intensity": null, "raman_active": false, "kinetic_energy": "F 78%"}, {"frequency_cm-1": 180, "symmetry": "B2u (∥ b)", "relative_intensity": 0, "raman_active": false, "kinetic_energy": "F 34%, Mn 24%, H 17%"}, {"frequency_cm-1": 181, "symmetry": "Ag", "relative_intensity": null, "raman_active": true, "kinetic_energy": "F 50%, O 25%, Li 16%"}, {"frequency_cm-1": 182, "symmetry": "B1u (∥ c)", "relative_intensity": 0, "raman_active": false, "kinetic_energy": "F 62%, Mn 19%, O 17%"}, {"frequency_cm-1": 184, "symmetry": "B2g", "relative_intensity": null, "raman_active": true, "kinetic_energy": "O 59%, F 37%", "motion": "shifts H₂O groups"}, {"frequency_cm-1": 187, "symmetry": "B3u (∥ a)", "relative_intensity": 0, "raman_active": false, "kinetic_energy": "F 52%, O 26%"}, {"frequency_cm-1": 187, "symmetry": "B3g", "relative_intensity": null, "raman_active": true, "kinetic_energy": "O 54%, H 26%, F 20%", "motion": "shifts H₂O groups"}, {"frequency_cm-1": 194, "symmetry": "B2u (∥ b)", "relative_intensity": 4, "raman_active": false, "kinetic_energy": "F 46%, O 43%"}, {"frequency_cm-1": 195, "symmetry": "B1g", "relative_intensity": null, "raman_active": true, "kinetic_energy": "O 57%, F 24%, H 18%", "motion": "shifts H₂O groups"}, {"frequency_cm-1": 200, "symmetry": "Au", "relative_intensity": null, "raman_active": false, "kinetic_energy": "F 53%, Mn 17%"}, {"frequency_cm-1": 206, "symmetry": "B1u (∥ c)", "relative_intensity": 0, "raman_active": false, "kinetic_energy": "F 36%, O 27%, Mn 27%"}, {"frequency_cm-1": 215, "symmetry": "Ag", "relative_intensity": null, "raman_active": true, "kinetic_energy": "O 72%", "motion": "shifts H₂O groups"}, {"frequency_cm-1": 217, "symmetry": "B2g", "relative_intensity": null, "raman_active": true, "kinetic_energy": "F 46%, O 38%"}, {"frequency_cm-1": 219, "symmetry": "B3g", "relative_intensity": null, "raman_active": true, "kinetic_energy": "F 89%"}, {"frequency_cm-1": 221, "symmetry": "B3u (∥ a)", "relative_intensity": 7, "raman_active": false, "kinetic_energy": "Li 43%, F 20%, Mn 20%"}, {"frequency_cm-1": 221, "symmetry": "B1u (∥ c)", "relative_intensity": 0, "raman_active": false, "kinetic_energy": "F 37%, Mn 36%, O 23%"}, {"frequency_cm-1": 225, "symmetry": "Au", "relative_intensity": null, "raman_active": false, "kinetic_energy": "F 44%, Mn 28%, Li 25%"}, {"frequency_cm-1": 232, "symmetry": "B2g", "relative_intensity": null, "raman_active": true, "kinetic_energy": "F 94%"}, {"frequency_cm-1": 241, "symmetry": "B3u (∥ a)", "relative_intensity": 0, "raman_active": false, "kinetic_energy": "F 44%, O 38%"}, {"frequency_cm-1": 242, "symmetry": "B2u (∥ b)", "relative_intensity": 0, "raman_active": false, "kinetic_energy": "F 49%, Mn 48%"}, {"frequency_cm-1": 244, "symmetry": "B3g", "relative_intensity": null, "raman_active": true, "kinetic_energy": "Li 90%"}, {"frequency_cm-1": 247, "symmetry": "Ag", "relative_intensity": null, "raman_active": true, "kinetic_energy": "Li 72%, F 21%"}, {"frequency_cm-1": 247, "symmetry": "B1u (∥ c)", "relative_intensity": 18, "raman_active": false, "kinetic_energy": "F 51%, Mn 27%, O 16%"}, {"frequency_cm-1": 256, "symmetry": "Au", "relative_intensity": null, "raman_active": false, "kinetic_energy": "Li 55%, F 21%, Mn 21%"}, {"frequency_cm-1": 262, "symmetry": "B2u (∥ b)", "relative_intensity": 13, "raman_active": false, "kinetic_energy": "F 67%, Li 22%"}, {"frequency_cm-1": 264, "symmetry": "B3u (∥ a)", "relative_intensity": 17, "raman_active": false, "kinetic_energy": "Li 36%, Mn 35%, F 25%"}, {"frequency_cm-1": 270, "symmetry": "Au", "relative_intensity": null, "raman_active": false, "kinetic_energy": "F 81%"}, {"frequency_cm-1": 278, "symmetry": "B1u (∥ c)", "relative_intensity": 3, "raman_active": false, "kinetic_energy": "F 85%"}, {"frequency_cm-1": 284, "symmetry": "B3u (∥ a)", "relative_intensity": 0, "raman_active": false, "kinetic_energy": "F 63%, Mn 25%"}, {"frequency_cm-1": 286, "symmetry": "B1g", "relative_intensity": null, "raman_active": true, "kinetic_energy": "F 61%, Li 31%"}, {"frequency_cm-1": 291, "symmetry": "B3g", "relative_intensity": null, "raman_active": true, "kinetic_energy": "F 95%"}, {"frequency_cm-1": 304, "symmetry": "B2g", "relative_intensity": null, "raman_active": true, "kinetic_energy": "F 94%"}, {"frequency_cm-1": 305, "symmetry": "B2u (∥ b)", "relative_intensity": 11, "raman_active": false, "kinetic_energy": "F 36%, Li 33%, Mn 26%"}, {"frequency_cm-1": 310, "symmetry": "Ag", "relative_intensity": null, "raman_active": true, "kinetic_energy": "F 84%"}, {"frequency_cm-1": 312, "symmetry": "Au", "relative_intensity": null, "raman_active": false, "kinetic_energy": "F 53%, Mn 41%"}, {"frequency_cm-1": 315, "symmetry": "B1g", "relative_intensity": null, "raman_active": true, "kinetic_energy": "F 41%, Li 37%"}, {"frequency_cm-1": 316, "symmetry": "B1u (∥ c)", "relative_intensity": 2, "raman_active": false, "kinetic_energy": "F 59%, Mn 38%"}, {"frequency_cm-1": 332, "symmetry": "B2u (∥ b)", "relative_intensity": 0, "raman_active": false, "kinetic_energy": "F 59%, Mn 18%"}, {"frequency_cm-1": 333, "symmetry": "B3u (∥ a)", "relative_intensity": 15, "raman_active": false, "kinetic_energy": "Li 56%, F 26%"}, {"frequency_cm-1": 335, "symmetry": "Ag", "relative_intensity": null, "raman_active": true, "kinetic_energy": "Li 70%, O 21%"}, {"frequency_cm-1": 346, "symmetry": "B3u (∥ a)", "relative_intensity": 5, "raman_active": false, "kinetic_energy": "F 57%, Li 17%"}, {"frequency_cm-1": 359, "symmetry": "B1u (∥ c)", "relative_intensity": 22, "raman_active": false, "kinetic_energy": "Li 75%"}, {"frequency_cm-1": 362, "symmetry": "B2g", "relative_intensity": null, "raman_active": true, "kinetic_energy": "Li 72%"}, {"frequency_cm-1": 380, "symmetry": "B1g", "relative_intensity": null, "raman_active": true, "kinetic_energy": "F 97%", "motion": "stretches Mn–F"}, {"frequency_cm-1": 388, "symmetry": "Ag", "relative_intensity": null, "raman_active": true, "kinetic_energy": "F 97%", "motion": "stretches Mn–F"}, {"frequency_cm-1": 418, "symmetry": "B3g", "relative_intensity": null, "raman_active": true, "kinetic_energy": "F 95%", "motion": "stretches Mn–F"}, {"frequency_cm-1": 442, "symmetry": "B2g", "relative_intensity": null, "raman_active": true, "kinetic_energy": "F 69%, Li 21%", "motion": "stretches Mn–F"}, {"frequency_cm-1": 476, "symmetry": "B2u (∥ b)", "relative_intensity": 60, "raman_active": false, "kinetic_energy": "H 60%", "motion": "turns H₂O groups"}, {"frequency_cm-1": 483, "symmetry": "B1u (∥ c)", "relative_intensity": 0, "raman_active": false, "kinetic_energy": "Li 85%"}, {"frequency_cm-1": 497, "symmetry": "Au", "relative_intensity": null, "raman_active": false, "kinetic_energy": "H 71%, O 20%", "motion": "turns H₂O groups"}, {"frequency_cm-1": 503, "symmetry": "B3g", "relative_intensity": null, "raman_active": true, "kinetic_energy": "H 69%, O 17%", "motion": "turns H₂O groups"}, {"frequency_cm-1": 511, "symmetry": "B2g", "relative_intensity": null, "raman_active": true, "kinetic_energy": "Li 76%, F 21%"}, {"frequency_cm-1": 517, "symmetry": "B3u (∥ a)", "relative_intensity": 13, "raman_active": false, "kinetic_energy": "H 81%", "motion": "turns H₂O groups"}, {"frequency_cm-1": 517, "symmetry": "Ag", "relative_intensity": null, "raman_active": true, "kinetic_energy": "H 83%", "motion": "turns H₂O groups"}, {"frequency_cm-1": 520, "symmetry": "B1g", "relative_intensity": null, "raman_active": true, "kinetic_energy": "F 65%, H 28%", "motion": "stretches Mn–F"}, {"frequency_cm-1": 545, "symmetry": "B1u (∥ c)", "relative_intensity": 19, "raman_active": false, "kinetic_energy": "F 64%, Mn 33%", "motion": "stretches Mn–F"}, {"frequency_cm-1": 546, "symmetry": "B2u (∥ b)", "relative_intensity": 2, "raman_active": false, "kinetic_energy": "F 52%, Mn 40%", "motion": "stretches Mn–F"}, {"frequency_cm-1": 548, "symmetry": "Au", "relative_intensity": null, "raman_active": false, "kinetic_energy": "F 60%, Mn 34%", "motion": "stretches Mn–F"}, {"frequency_cm-1": 548, "symmetry": "B3u (∥ a)", "relative_intensity": 46, "raman_active": false, "kinetic_energy": "F 56%, Mn 40%", "motion": "stretches Mn–F"}, {"frequency_cm-1": 550, "symmetry": "B3g", "relative_intensity": null, "raman_active": true, "kinetic_energy": "F 94%", "motion": "stretches Mn–F"}, {"frequency_cm-1": 558, "symmetry": "Ag", "relative_intensity": null, "raman_active": true, "kinetic_energy": "F 98%", "motion": "stretches Mn–F"}, {"frequency_cm-1": 560, "symmetry": "B2g", "relative_intensity": null, "raman_active": true, "kinetic_energy": "F 99%", "motion": "stretches Mn–F"}, {"frequency_cm-1": 576, "symmetry": "B1g", "relative_intensity": null, "raman_active": true, "kinetic_energy": "H 69%, F 26%", "motion": "turns H₂O groups"}, {"frequency_cm-1": 580, "symmetry": "Au", "relative_intensity": null, "raman_active": false, "kinetic_energy": "F 58%, Mn 41%", "motion": "stretches Mn–F"}, {"frequency_cm-1": 581, "symmetry": "B2u (∥ b)", "relative_intensity": 13, "raman_active": false, "kinetic_energy": "H 72%", "motion": "turns H₂O groups"}, {"frequency_cm-1": 603, "symmetry": "B1u (∥ c)", "relative_intensity": 1, "raman_active": false, "kinetic_energy": "F 43%, Mn 25%, H 23%", "motion": "stretches Mn–F"}, {"frequency_cm-1": 633, "symmetry": "B1g", "relative_intensity": null, "raman_active": true, "kinetic_energy": "H 64%, Li 22%", "motion": "turns H₂O groups"}, {"frequency_cm-1": 634, "symmetry": "B2u (∥ b)", "relative_intensity": 5, "raman_active": false, "kinetic_energy": "F 33%, Mn 28%, H 27%", "motion": "stretches Mn–F"}, {"frequency_cm-1": 670, "symmetry": "B3g", "relative_intensity": null, "raman_active": true, "kinetic_energy": "H 94%", "motion": "turns H₂O groups"}, {"frequency_cm-1": 675, "symmetry": "Au", "relative_intensity": null, "raman_active": false, "kinetic_energy": "H 93%", "motion": "turns H₂O groups"}, {"frequency_cm-1": 677, "symmetry": "B2g", "relative_intensity": null, "raman_active": true, "kinetic_energy": "H 85%", "motion": "turns H₂O groups"}, {"frequency_cm-1": 692, "symmetry": "B3u (∥ a)", "relative_intensity": 0, "raman_active": false, "kinetic_energy": "F 60%, Mn 40%", "motion": "stretches Mn–F"}, {"frequency_cm-1": 697, "symmetry": "B1u (∥ c)", "relative_intensity": 6, "raman_active": false, "kinetic_energy": "H 63%, F 16%", "motion": "turns H₂O groups"}, {"frequency_cm-1": 1609, "symmetry": "B1u (∥ c)", "relative_intensity": 9, "raman_active": false, "kinetic_energy": "H 93%", "motion": "bends H₂O groups"}, {"frequency_cm-1": 1610, "symmetry": "B2g", "relative_intensity": null, "raman_active": true, "kinetic_energy": "H 93%", "motion": "bends H₂O groups"}, {"frequency_cm-1": 1622, "symmetry": "B3u (∥ a)", "relative_intensity": 1, "raman_active": false, "kinetic_energy": "H 92%", "motion": "bends H₂O groups"}, {"frequency_cm-1": 1622, "symmetry": "Ag", "relative_intensity": null, "raman_active": true, "kinetic_energy": "H 93%", "motion": "bends H₂O groups"}, {"frequency_cm-1": 3654, "symmetry": "B2g", "relative_intensity": null, "raman_active": true, "kinetic_energy": "H 96%", "motion": "stretches O–H symmetrically"}, {"frequency_cm-1": 3654, "symmetry": "B1u (∥ c)", "relative_intensity": 10, "raman_active": false, "kinetic_energy": "H 96%", "motion": "stretches O–H symmetrically"}, {"frequency_cm-1": 3662, "symmetry": "Ag", "relative_intensity": null, "raman_active": true, "kinetic_energy": "H 96%", "motion": "stretches O–H symmetrically"}, {"frequency_cm-1": 3664, "symmetry": "B3u (∥ a)", "relative_intensity": 13, "raman_active": false, "kinetic_energy": "H 96%", "motion": "stretches O–H symmetrically"}, {"frequency_cm-1": 3716, "symmetry": "B3g", "relative_intensity": null, "raman_active": true, "kinetic_energy": "H 92%", "motion": "stretches O–H antisymmetrically"}, {"frequency_cm-1": 3717, "symmetry": "Au", "relative_intensity": null, "raman_active": false, "kinetic_energy": "H 92%", "motion": "stretches O–H antisymmetrically"}, {"frequency_cm-1": 3721, "symmetry": "B2u (∥ b)", "relative_intensity": 100, "raman_active": false, "kinetic_energy": "H 92%", "motion": "stretches O–H antisymmetrically"}, {"frequency_cm-1": 3748, "symmetry": "B1g", "relative_intensity": null, "raman_active": true, "kinetic_energy": "H 92%", "motion": "stretches O–H antisymmetrically"}]}, "structure": {"cell": {"a": 5.321, "b": 12.256, "c": 5.422}, "sites": [["Li", "4c", 0.2084, 0.25, 0.2694], ["Mn", "4a", 0, 0, 0], ["O", "4c", 0.4503, 0.25, 0.9565], ["H", "8d", 0.1029, 0.6864, 0.3642], ["F", "8d", 0.0364, 0.6407, 0.8885], ["F", "8d", 0.2198, 0.544, 0.3163]], "relaxed_in": "r²SCAN+U (U = 1.7 eV on Mn)", "starting_structure": "a calculated one from the Materials Project"}, "ground_state": {"method": "r²SCAN+U", "program": "dft", "energy_above_hull_meV_per_atom": 0, "magnetic_order": "ferromagnetic", "kind_of_order_is_decided_in_this_method": false}, "notes_on_the_results": {"notes": ["The Born charges, as means over directions and each element's atoms, are 1.19 for Li, 3.08 for Mn, −0.93 for O, 0.51 for H and −1.09 for F. A line's dipole needn't follow from the mean Born charges, since their principal values run from −2.02 to −0.60 for F.", "The remaining notes are on the crystal's structure and ground state.", "The magnetic order is undecided, since the lowest states are too close to rank with confidence.", "The gap depends on the order: in r²SCAN+U and on the same k-points, another state, with opposed spins and no net moment, has a gap that is 0.06 eV wider."]}, "run_times": {"this_property": ["r²SCAN+U finite-difference Γ-point phonons with their ground state (36 atoms, 48 k-points, spin-polarised): 14 min on 16 vCPUs (Intel Xeon).", "r²SCAN+U single point with Berry-phase polarisation, 30 runs (36 atoms, 108 k-points, spin-polarised): 23 s to 2.4 min each on 16 vCPUs, summing to 41 min.", "HSE06 single point (36 atoms, 18 k-points, spin-polarised): 5.8 min on 16 vCPUs (Intel Xeon).", "HSE06 DFPT permittivity and Born charges with their ground state (36 atoms, 18 k-points, further k-points of its own for the field's response, spin-polarised): 9.1 min on 32 vCPUs (Intel Xeon).", "Together these used 21 vCPU-hours."]}}